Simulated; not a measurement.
{"formula": "Sc6Co5Pd", "space_group": "Cmmm", "property": "magnetic ground state among collinear orders", "method": {"name": "r²SCAN", "program": "dft", "known_error": "On metals of V to Ni other than oxides and halides in our tests, it told rightly whether a magnet has a net moment or is an antiferromagnet in 82 of 96, made strong magnets' net moments 14% too large on average, and gave moments to 13 of 22 that have no magnetic order. Its competing phases and elements may have used any of our builds. Put on one zero, their energies agreed within 0.13 meV per atom in nine of ten, but about one magnetic run in fifty ended in another state."}, "notes": ["The moments are spins alone, and a site's is that within a sphere whose radius is about 0.4 of its atom's shortest bond.", "A label such as Sc1 counts that element's sites, in the structure's order.", "The polarisation is averaged over about 0.1 eV.", "Moments that are too large can reverse the polarisation's sign, as they do in iron.", "r²SCAN puts the magnetic metals Cr, Fe and Co too low in energy beside many of their compounds, so one that has been made can seem unstable, most of all where that element is among its competing phases.", "In our tests r²SCAN made most magnetic metals' net moments too large, a few by over half. A weak moment can be several times too large, and even a large one may not be real."], "caution": "Some of these results are doubtful; see the notes after them.", "structure": {"cell": {"a": 4.489, "b": 13.458, "c": 6.349}, "sites": [["Sc", "4k", 0, 0, 0.2413], ["Sc", "8n", 0, 0.3295, 0.2464], ["Co", "2b", 0.5, 0, 0], ["Co", "4i", 0, 0.1655, 0], ["Co", "4j", 0, 0.1665, 0.5], ["Pd", "2c", 0.5, 0, 0.5]], "relaxed_in": "r²SCAN", "starting_structure": "a calculated one from the Alexandria database"}, "values": {"magnetic_order": "ferromagnetic", "kind_of_order_is_decided_in_this_method": true, "net_moment_μB_per_formula_unit": 1.75, "magnetisation_T": 0.11, "site_moments_μB": {"Sc1": -0.32, "Sc2": -0.34, "Co1": 1.26, "Co2": 1.22, "Co3": 1.28, "Pd": 0.1}, "spin_polarisation_at_fermi_level_percent": 34, "list_of_orders": [{"order": "parallel spins", "energy_meV_per_magnetic_atom": 0}, {"order": "spins opposed in none of the Co1–Co2 pairs at 3.16 Å, all of the Co2–Co3 pairs at 3.17 Å and none of the Co1–Co2 pairs at 4.50 Å", "energy_meV_per_magnetic_atom": 12.8}, {"order": "spins opposed in half of the Co1–Co2 pairs at 3.16 Å, none of the Co2–Co3 pairs at 3.17 Å and all of the Co1–Co2 pairs at 4.50 Å", "energy_meV_per_magnetic_atom": 32}, {"order": "spins opposed in all of the Co1–Co2 pairs at 3.16 Å, none of the Co2–Co3 pairs at 3.17 Å and all of the Co1–Co2 pairs at 4.50 Å", "energy_meV_per_magnetic_atom": 43}]}, "ground_state": {"method": "r²SCAN", "program": "dft", "energy_above_hull_meV_per_atom": 8}, "notes_on_the_results": {"notes": ["By their coarse meshes of k-points, the list's energies can be several meV off.", "The opposed moments on Sc are too small to count in the order's name, and over 0.5 μB they would make it ferrimagnetic.", "This is the lowest state found from 29 collinear starts. The list's distances and energies, per Co, are from rougher runs with fewer k-points, on the structure relaxed from parallel spins. With the two compared states relaxed and with the full k-points, the best other state lies 10.8 meV per Co higher. The list leaves out further states, from +36 up."]}}